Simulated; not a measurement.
{"formula": "Li2MgBr4", "space_group": "Cmmm", "property": "point defect", "of": {"defect": "Na on Mg's site"}, "method": {"name": "r²SCAN supercell at one k-point, searched from several starting structures in PBEsol, corrected for its size, and set against HSE06's band edges", "program": "VASP 6.6.1, with our DFT code for the band edges and the permittivity, and pydefect 0.10.1 for the correction", "known_error": "Twenty-four acceptors' levels were 0.26 eV from measured ones on average, and mostly too deep, and localised holes were up to 0.8 eV too deep; formation energies were 0.5 eV off for Schottky and Frenkel pairs, nearly all in halides, and a like calculation of neutral oxygen vacancies was 0.8 eV off."}, "notes": ["Charges from +1 to −1 were calculated, in a supercell of 56 atoms whose images lie 11.0 Å apart. There, at one mean-value k-point, away from Γ, VASP relaxed eight defect structures with PBEsol, and then, with r²SCAN, the best at each charge that the defect held. A relaxation stops, often at its first step in the second functional, once it is predicted to gain under 4 meV more in the first or 8 meV in the second, and that gain is counted. One that runs out of steps may have up to 50 meV left. The size correction (after Kumagai and Oba) uses a static permittivity of 9.3 to 10.4 by axis.", "Aligned by the mean electrostatic potential, HSE06's valence-band top lies 0.47 eV below r²SCAN's, and its conduction-band bottom 0.06 eV below r²SCAN's, whose gap is 5.39 eV with the supercell's settings. Unless it is said below, a deep level stays put while those edges move, so its depth changes by that edge's shift.", "The remaining notes are on the crystal's structure and ground state.", "The gap of a halide in r²SCAN is typically 25 to 35% too narrow, by our tests."], "caution": "Some of these results are doubtful; see the notes after them.", "values": {"host_band_gap_eV": 5.8, "stable_charges": [0, -1], "further_charges_may_be_stable": true, "transition_levels": [{"charges": "0/-1", "above_valence_band_eV": 1.33, "below_conduction_band_eV": 4.47, "kind": "hole localised at the defect"}], "formation_energy_with_fermi_level_at_valence_band_top_eV": {"0": 1.73, "-1": 3.06}, "formation_energy_with_fermi_level_in_mid_gap_eV": 0.16, "growth_for_these_energies": {"favours_the_defect": "most", "chemical_potentials_from_elements_at_0_K_eV": {"Na": -2.53, "Mg": -2.99}, "in_equilibrium_with": ["Br₂ gas at 1000 K and 1 bar", "solid MgBr₂ from the Materials Project", "solid NaBr from the Materials Project"]}, "unpaired_electrons": {"0": 1, "-1": 0}, "capture_of_a_carrier": {"charge_before": 0, "captures": "electron", "zero_phonon_line_eV": 4.47, "relaxation_energy_eV": 1.41, "mean_phonon_energy_meV": 23, "huang_rhys_factor": 60.1, "classical_barrier_to_nonradiative_capture_eV": 1.66, "emission_peak_if_radiative_eV": 3.06, "emission_width_at_300_K_eV": 0.66}}, "structure": {"cell": {"a": 7.791, "b": 11.025, "c": 3.864}, "sites": [["Li", "4e", 0.25, 0.25, 0], ["Mg", "2c", 0.5, 0, 0.5], ["Br", "4g", 0.2615, 0, 0], ["Br", "4j", 0, 0.2579, 0.5]], "relaxed_in": "r²SCAN", "starting_structure": "a calculated one from the Materials Project"}, "ground_state": {"method": "r²SCAN", "program": "our DFT code", "energy_above_hull_meV_per_atom": 2, "magnetic_order": "none"}, "notes_on_the_results": {"notes": ["At the level (0/−1) the hole is localised on a pair of Br that were 3.87 Å apart. Its energy is taken from the orbital that it empties, in the distorted cell with that orbital filled, since r²SCAN would spread it out, and moves with the valence-band top from r²SCAN to HSE06. It isn't known whether the defect can turn positive, since no starting structure put a second hole into the first one's distortion.", "At a charge of −1, it has 6 Br at 2.85 Å, where Mg had 6 Br at 2.68 Å. At a charge of 0 the defect has the localised hole. It is shared by two Br, which close from 3.87 to 3.09 Å and hold 48% of its orbital each.", "These energies put the crystal 2 meV per atom above its competing phases of other formulas, which is within the functional's error, so it is taken as level with them, which narrows the chemical potentials' range or fixes them.", "At a charge of 0 the defect can capture an electron from the conduction-band bottom, which frees 4.47 eV. The atoms then move, by 6.2 amu^½ Å in mass-weighted distance, and give 1.41 eV to phonons, so the emission peaks at 3.06 eV. Of that relaxation, 0.36 eV is the correction for the cell's size, mostly for the ions' polarisation beyond it. The motion and its forces are only those within the cell. By the forces that set off that motion, the phonons' mean energy is 23 meV, and so the Huang–Rhys factor is 60. That makes the band 0.43 eV wide at half its height in the cold, and 0.66 eV at 300 K. The two states' parabolas cross 1.7 eV up, which is the classical barrier to capture without light. Any error in HSE06's gap passes into these energies. Stiff modes rule the phonons' mean energy, so the Huang–Rhys factor is a lower bound. In our tests in GaN, this method's emission peaks were 0.15 to 0.9 eV too low.", "By this method a hole also traps itself in the perfect crystal, by 0.73 eV, so no more than the rest of its depth binds it to the defect.", "Br₂ is taken as no richer than at 1000 K and 1 bar, and all else is at 0 K. With the Fermi level less than 2.74 eV below the conduction-band bottom its energy is below zero, so it would form until it had pushed the Fermi level back.", "Only the nearest neighbours are listed, so longer bonds may be left out. HSE06 often makes so wide a gap too narrow, by a few tenths of an eV or, in the widest, by over 2 eV, so levels may lie further from one edge or both than is given, and one just inside the true gap may be missed. The edges' error also passes into the formation energies of charged states, and of those with a shallow or localised carrier.", "The remaining notes are on the crystal's structure and ground state.", "Learned potentials relaxed some other structures of this formula and put them higher, and DFT didn't calculate them, so one may still be lower."]}, "run_times": {"this_property": ["Our DFT code, r²SCAN single point (7 atoms, 54 k-points): 5 s on 4 vCPUs (Intel Xeon).", "Our DFT code, HSE06 single point with band energies (7 atoms, 45 k-points, bands at 1 k-point): 10 s on 16 vCPUs (Intel Xeon).", "Our DFT code, r²SCAN single point with band energies (7 atoms, 128 k-points, bands at 4 k-points): 6 s on 4 vCPUs (Intel Xeon).", "Our DFT code, r²SCAN DFPT Γ-point phonons, permittivity and Born charges with their ground state (7 atoms, 54 k-points, further k-points of its own for the field's response): 15 s on 16 vCPUs (AMD EPYC).", "pydefect, finite-size charge corrections, 11 runs: 2 to 3 s each on 4 vCPUs (AMD EPYC), summing to 25 s.", "Its runs, timed or not, include those on the perfect crystal, and any on an element, but not those behind its hull of competing phases."]}}